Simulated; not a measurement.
{"formula": "Sc5ZrIr4", "space_group": "P4/mmm", "property": "optical response and colour of a metal", "method": {"name": "r²SCAN", "program": "dft", "known_error": "In our tests on 21 metals, its reflectance near 633 nm missed the measured one by 4 percentage points in the median, but by 19 to 28 in copper, TiN and AuAl₂, and in an earlier test by 38 in VN."}, "notes": ["The spectrum is that of independent particles, without local fields or spin–orbit coupling. The free electrons' damping isn't calculated, but taken as 0.1 eV. The transitions between bands are smeared by 0.1 eV, and their lifetimes, which would smooth peaks and dips, are left out.", "A reflectance is a flat surface's at normal incidence, and the colour is that of its mirror reflection in daylight. They and ε are means over polarisations. The film is free-standing and has that mean ε, and the sunlight is AM1.5G. The sphere is far smaller than the wavelength, and a value for a range is a mean over photon energy.", "The lowest plasmon is taken as the first energy at which ε₁ rises through zero with an ε₂ under 2, or under 5 if that zero is sharp. The strongest peak of energy loss can lie far higher. Over 8 eV ε₁ often grazes zero, so the plasmon can be many eV wide, and another zero could have counted. Its energy hasn't been tested against measurement."], "structure": {"cell": {"a": 3.197, "c": 17.599}, "sites": [["Sc", "1a", 0, 0, 0], ["Sc", "2g", 0, 0, 0.1846], ["Sc", "2g", 0, 0, 0.3683], ["Zr", "1d", 0.5, 0.5, 0.5], ["Ir", "2h", 0.5, 0.5, 0.0924], ["Ir", "2h", 0.5, 0.5, 0.2776]], "relaxed_in": "r²SCAN", "starting_structure": "a calculated one from the Alexandria database"}, "values": {"unscreened_plasma_energy_of_free_electrons_eV": 3.44, "least_unscreened_plasma_energy_over_polarisations_eV": 2.29, "polarisation_of_plasmon_and_onset": "across c", "lowest_plasmon_eV": 13.33, "interband_onset_eV": null, "reflectance_percent": {"450 nm": 41, "550 nm": 54, "633 nm": 60, "650 nm": 61}, "permittivity_at_633_nm": {"ε1": -6.9, "ε2": 15}, "interband_ε2": {"0.5 eV": 78, "0.75 eV": 78, "1 eV": 59, "1.25 eV": 39, "1.5 eV": 29, "2 eV": 15, "3 eV": 8.2, "5 eV": 17}, "plasmonic_quality_−ε1/ε2_at_633_nm": 0.45, "colour_CIELAB": {"L*": 78, "a*": 0, "b*": 13, "C*": 13}, "sunlight_absorbed_by_an_opaque_piece_percent": 38, "daylight_through_a_10_nm_film_percent": 32, "width_of_hyperbolic_range_eV": 0.0, "absorption_of_a_small_sphere_in_water_um2_per_um3": {"400 to 700 nm": 22, "700 to 1350 nm": 4.1}, "mean_interband_ε2_from_800_to_2500_nm": 57}, "ground_state": {"method": "r²SCAN", "program": "dft", "energy_above_hull_meV_per_atom": 68, "magnetic_order": "none"}, "notes_on_the_results": {"notes": ["The free electrons' plasma energy is 3.44 eV (3.9 across c and 2.3 along c). The plasmon is given for light polarised across c, where the crystal conducts best. That polarisation's ε₁ first rises through zero at 2.59 eV, but with an ε₂ of 9.2 that is too damped to count as a plasmon. The lowest zero that is sharp, or has little loss, is the plasmon at 13.33 eV.", "Up to 8 eV, the mean ε₂ of the transitions between bands has a local peak of 19 at 4.6 eV. For light polarised across c, the ε₂ of the transitions between bands is already over 1 at 0.3 eV, the lowest energy that is looked at, so no onset is given. A clear window, in which it stays under 1 just above the plasmon, is looked for only where the plasmon lies under 5 eV.", "At 633 nm, depending on the polarisation, it reflects 58% across c and 63% along c, a contrast of 4 points by the unrounded values.", "Between 0.5 and 5 eV, a small sphere of it in water absorbs with its most prominent peak at 2.94 eV, where its cross-section for each volume is 30 μm² per μm³ and ε is −0.71 + 6.3i for the polarisation that absorbs most. The sphere's plasmon needs ε₁ near −3.5 and a small ε₂.", "From 0.3 eV, the lowest energy that is looked at, to 0.77 eV, ε₁ is negative for one polarisation and positive for another, and that is the widest of several such stretches. But to count as hyperbolic it has to be larger in size than ε₂ in both, and no such range is 0.05 eV wide. Within that stretch it comes nearest at 0.35 eV, where ε is −50 + 116i across c and 30 + 68i along c."]}, "run_times": {"this_property": ["r²SCAN single point with independent-particle optics (10 atoms, 392 k-points, 173 bands, k·p interpolation between the k-points): 2.2 min on 4 vCPUs (AMD EPYC)."]}}